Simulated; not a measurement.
{"formula": "Ti3MnCu2Al3", "space_group": "P-62m", "property": "Bader charges", "method": {"name": "r²SCAN, with Bader's analysis of the density", "program": "our DFT code", "known_error": "In our tests on over 100 crystals, our DFT code's and VASP's mean charges of an element differed by 0.01 e in the median, and by about 0.3 e at most, in perchlorates, where our DFT code's match a calculation with all the electrons."}, "notes": ["A Bader charge is not an oxidation state: in a salt it's usually smaller, and in an alloy it also counts how the atoms share the space.", "Our own script averages the atoms' charges, and gives any maximum of the density on a bond between two like atoms of a non-metal or metalloid to those atoms.", "Electrons between the atoms, as in an electride, count as an atom's unless the density has a maximum there."], "structure": {"cell": {"a": 7.135, "c": 2.965}, "sites": [["Ti", "3f", 0.2658, 0, 0], ["Mn", "1b", 0, 0, 0.5], ["Cu", "2c", "1/3", "2/3", 0], ["Al", "3g", 0.6142, 0, 0.5]], "relaxed_in": "r²SCAN", "starting_structure": "a calculated one from the Alexandria database"}, "values": {"mean_charges_e": {"Ti": 1.11, "Mn": -1.88, "Cu": -1.45, "Al": 0.49}, "mean_basin_volumes_Å3": {"Ti": 11.1, "Mn": 18.7, "Cu": 19.3, "Al": 13.4}}, "ground_state": {"method": "r²SCAN", "program": "our DFT code", "energy_above_hull_meV_per_atom": 122, "magnetic_order": "none"}, "run_times": {"this_property": ["Our DFT code, r²SCAN single point with Bader charges (9 atoms, 833 k-points): 45 s on 4 vCPUs (AMD EPYC)."]}}